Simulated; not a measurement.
{"formula": "FeCoP", "space_group": "Pnma", "property": "magnetocrystalline anisotropy and orbital moments", "method": {"name": "r²SCAN with spin–orbit coupling, in the projected form, by second variation, summed by tetrahedra, without the spins' canting", "program": "dft", "known_error": "On 20 ferromagnetic metals in our tests, given their measured structures and orders, it had the measured easy direction for 16 and the anisotropy constant within a factor of two for 10, but another order can reverse its sign. r²SCAN has no unique form for spins that can tilt. On 60 random magnets with small cells, in the DFT code but with smearing, older PAW data and coarser k-meshes, the spin–orbit part in its multicollinear form, which we trust less, differed from the projected form's by a median of 21%, and had the other sign for 6."}, "notes": ["The anisotropy field is 2K/M, the magnetic hardness is √(K/μ₀M²), and the bound on the energy product is for a coercivity as large as that field.", "The anisotropy is for 0 K, and includes the dipolar energy. We haven't tested the orbital moments against measurements.", "The remaining notes are on the crystal's structure and ground state.", "r²SCAN can give a metal moments that are too large, or that the real one lacks, and can choose the wrong order."], "values": {"anisotropy_constant_MJ_per_m3": 0.11, "anisotropy_energy_meV_per_magnetic_atom": 0.022, "easy_axis": "c", "hard_axis": "a", "direction_is_clear_of_the_k_point_error": true, "anisotropy_field_T": 0.35, "magnetic_hardness_parameter": 0.48, "bound_on_the_energy_product_kJ_per_m3": 118, "spin_magnetisation_T": 0.77, "orbital_moments_μB": {"spins along c": {"Fe": 0.042, "Co": -0.001}, "spins along b": {"Fe": 0.039, "Co": -0.003}}}, "structure": {"cell": {"a": 5.76, "b": 3.473, "c": 6.454}, "sites": [["Fe", "4c", 0.035, 0.25, 0.1608], ["Co", "4c", 0.1389, 0.25, 0.5655], ["P", "4c", 0.2613, 0.25, 0.8775]], "relaxed_in": "r²SCAN", "starting_structure": "a calculated one from the Materials Project"}, "ground_state": {"method": "r²SCAN", "program": "dft", "energy_above_hull_meV_per_atom": 0, "magnetic_order": "ferromagnetic"}, "notes_on_the_results": {"notes": ["Spin–orbit coupling is added to the collinear state by second variation. In r²SCAN the spin moments within atomic spheres are Fe 2.15, Co 0.15, P −0.04 μB.", "The easiest direction is c. Spins along b cost 0.0218 meV per magnetic atom more, and along a, the hardest, 0.1030. The barrier between the first two is K = 0.108 MJ/m³, to within about 0.019 from the k-points and how they are summed.", "In meV per magnetic atom, the energy along b less that along c is made of +0.0145 from spin–orbit coupling in second variation with smearing, +0.0077 from removing the smearing and −0.0005 from the dipolar fields between the atoms (without a sample's shape). Half the change in each element's spin–orbit energy is Fe +0.0197, Co −0.0043, P +0.0008. That splits what two elements cause together equally between them, and would add up to the first part if second order were exact. The shares leave out what removing the smearing adds, so they are at best a rough guide to which element causes the anisotropy.", "Orbital moments are means over a site's atoms, projected on orthogonalised (Löwdin) atomic orbitals, in second variation, and positive where parallel to the atom's spin.", "The dipolar part is summed over the spin density of the run without spin–orbit coupling. It leaves out each atom's field on itself, taking an atom to be all the points that lie nearest to it. With touching spheres as the atoms, it would be −0.0008 meV per magnetic atom, in place of −0.0005.", "In its projected form, r²SCAN sees the spin density only along the direction that is being tested, so a tilt of the spins away from that direction has no exchange field. Symmetry lets the spins cant when they lie along some of these directions. The projected form leaves out the energy of that canting, which can exceed the whole anisotropy, and reverse its sign.", "The finest k-mesh has 3,024 points. The directions' energies are summed on it by tetrahedra, which have no smearing but converge more slowly with the k-mesh. The density, the spin and orbital moments and the elements' shares have a Gaussian smearing of 0.1 eV. The PAW data and the cutoff, of 561 eV, are the defaults of the DFT code."]}, "run_times": {"this_property": ["r²SCAN single point (12 atoms, 378 k-points, spin-polarised): 74 s on 4 vCPUs (Intel Xeon).", "NumPy and SciPy, dipolar sum over the spin density: 10 s on 4 vCPUs (Intel Xeon).", "r²SCAN single point with force-theorem magnetic anisotropy, continued from the converged state (12 atoms, 378 k-points, 3,024-point k-mesh for the non-self-consistent bands, spin-polarised): 12 min on 4 vCPUs (Intel Xeon).", "Together these used 55 vCPU-minutes."]}}